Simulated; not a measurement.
{"formula": "Ba3InPu2O9", "space_group": "P1", "property": "altermagnetism and spin splitting", "method": {"name": "r²SCAN+U (U = 1 eV on Pu)", "program": "dft", "known_error": "Its classing of a given order agreed with a second analysis for all 137 antiferromagnets in our tests, so it is as sure as the calculated order and structure."}, "notes": ["These values belong to the calculated collinear order, which may well not be the real one, and another order would have others.", "The values leave out spin–orbit coupling.", "The remaining notes are on the crystal's structure and ground state.", "The moments on plutonium are the spins alone, without the orbital moment, which opposes the spin and is usually as large or larger. The real moments on plutonium, and their order, may be quite different, or they may vanish.", "r²SCAN+U can choose the wrong magnetic order, or give one to a crystal that really has none.", "With a U, an order of the f orbitals can distort a crystal far more than it really does."], "values": {"is_altermagnet": false, "largest_spin_moment_within_a_sphere_μB": 3.44}, "structure": {"cell": {"a": 6.086, "b": 6.101, "c": 7.527, "alpha": 89.98, "beta": 89.94, "gamma": 60.1}, "sites": [["Ba", "1a", 0, 0, 0], ["Ba", "1a", 0.3305, 0.3362, 0.35], ["Ba", "1a", 0.6683, 0.6652, 0.6926], ["In", "1a", 0.3346, 0.3338, 0.848], ["Pu", "1a", 0.6653, 0.6685, 0.176], ["Pu", "1a", 0.9964, 0.0025, 0.5191], ["O", "1a", 0.0118, 0.5144, 0.0284], ["O", "1a", 0.1499, 0.668, 0.6857], ["O", "1a", 0.181, 0.1543, 0.6843], ["O", "1a", 0.3187, 0.8101, 0.3248], ["O", "1a", 0.4985, 0.9896, 0.0084], ["O", "1a", 0.5348, 0.4772, 0.0105], ["O", "1a", 0.6638, 0.1873, 0.6831], ["O", "1a", 0.7814, 0.8688, 0.3494], ["O", "1a", 0.8444, 0.3515, 0.3504]], "relaxed_in": "r²SCAN+U (U = 1 eV on Pu)", "starting_structure": "a calculated one from the Alexandria database"}, "ground_state": {"method": "r²SCAN+U", "program": "dft", "energy_above_hull_meV_per_atom": 18, "magnetic_order": "antiferromagnetic", "kind_of_order_is_decided_in_this_method": false}, "notes_on_the_results": {"notes": ["In the calculated order, spins are opposed in 1/3 of the Pu1–Pu2 pairs at 4.37 Å and in 1/3 at 6.07 Å. An element's sites are numbered as they come in the structure. The real crystal's pattern can be another.", "It isn't an altermagnet, since a translation takes one spin's atoms to the other's, which makes the two spins' bands the same at every k-point. None of the orders that were searched is one.", "The remaining notes are on the crystal's structure and ground state.", "The crystal's relaxation began in space group P-3m1 with 15 atoms in the primitive cell, and didn't keep that symmetry."]}}